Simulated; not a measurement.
{"formula": "ThMgIr2H6", "space_group": "R-3m", "property": "orbital make-up of the electronic states", "method": {"name": "r²SCAN, with Löwdin's projections of the states", "program": "our DFT code", "known_error": "In our tests on 61 crystals, our DFT code and VASP agreed within 0.05 eV on a centre and 1 point on a share nine times in ten, but another choice of orbitals often changes a share by 10 to 60% of itself, and typically moves a centre by 0.1 eV, or by 0.3 for an early metal's d and 0.7 for a metal's p."}, "notes": ["Our DFT code projects the states on free atoms' orbitals, made orthogonal by Löwdin's method, and our own script averages over energy, so counts and shares are approximate.", "A shell's centre is the mean energy of the middle 80% of its filled states, over all its element's atoms, and its marks are the means around their 10% and 90% points. Its count includes its share of the bonds, so a formally empty shell has one too.", "Energies are from the valence-band top, and states are counted down to −12 eV, or −17 for Th 6d. A shell may have gaps between its marks, so its centre is a mean and needn't be a level. Weight in a distant band can pull a mark far out, and the centre too.", "The shares of the highest filled and the lowest empty state are means over any states that are degenerate with them. Those within 0.3 eV can differ, since a flatter band nearby can outweigh that state.", "In reality the 5f states of Th are much changed by spin–orbit coupling and by correlation, which are left out, so their figures are only a rough guide.", "The rest of the states lies in shells that aren't named, such as most elements' outer s, or in no orbital, as between the atoms. Most metals' empty p shells aren't projected on, so their neighbours' counts and shares take in part of that weight.", "The d shell of Th is wide enough to take in part of the neighbours' states, so its weight in the filled states can be too high.", "The f shell of Th is empty in the free atom, so its count is mixed in from other states, and its weight in the filled states depends much on the projection.", "r²SCAN puts the empty f levels of Th too low, so their share of the lowest empty states can be too high.", "These states are calculated without spin–orbit coupling, which would split Ir 5d, Th 5f and Th 6d.", "The remaining notes are on the crystal's structure and ground state.", "With spin–orbit coupling a gap in r²SCAN is usually too narrow, so it needn't be nearer the real one than the gap without."], "structure": {"cell": {"a": 4.582, "c": 15.84}, "sites": [["Th", "3a", 0, 0, 0], ["Mg", "3b", 0, 0, 0.5], ["Ir", "6c", 0, 0, 0.2128], ["H", "18h", 0.1612, 0.8388, 0.396]], "relaxed_in": "r²SCAN", "starting_structure": "a calculated one from the Alexandria database"}, "values": {"filled_shells": {"Th 6d": {"electrons_per_atom": 2.5, "centre_eV": -4.37, "lower_mark_eV": -7.8, "upper_mark_eV": -1.2}, "Th 5f": {"electrons_per_atom": 0.7, "centre_eV": -2.62, "lower_mark_eV": -6.3, "upper_mark_eV": -0.6}, "Ir 5d": {"electrons_per_atom": 8.1, "centre_eV": -3.13, "lower_mark_eV": -6.3, "upper_mark_eV": -1.4}, "H 1s": {"electrons_per_atom": 1.2, "centre_eV": -6.02, "lower_mark_eV": -8.4, "upper_mark_eV": -1.4}}, "shares_within_0.3_eV_of_the_valence_band_top_percent": {"Ir 5d": 36, "H 1s": 32, "Th 5f": 15, "Th 6d": 4, "the rest": 13}, "shares_within_0.3_eV_of_the_conduction_band_bottom_percent": {"Ir 5d": 50, "Th 6d": 32, "Th 5f": 6, "H 1s": 5, "the rest": 7}, "shares_of_the_highest_filled_state_percent": {"H 1s": 35, "Ir 5d": 34, "Th 5f": 19, "the rest": 11}, "shares_of_the_lowest_empty_state_percent": {"Ir 5d": 50, "Th 6d": 42, "H 1s": 3, "the rest": 6}}, "ground_state": {"method": "r²SCAN", "program": "our DFT code", "energy_above_hull_meV_per_atom": 0, "magnetic_order": "none"}, "notes_on_the_results": {"notes": ["The remaining notes are on the crystal's structure and ground state.", "At its size, the gap in r²SCAN is typically 20 to 40% too narrow, by our tests, and can be under half the real one."]}, "run_times": {"this_property": ["Our DFT code, r²SCAN single point with density of states (10 atoms, 8×8×8 k-mesh, 15×15×15 k-mesh for the density of states): 6 s on 16 vCPUs (AMD EPYC)."]}}